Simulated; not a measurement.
{"material": "amorphous SiO₂/largely crystalline HfO₂ with an oxide layer of 75% Tc and 25% Ge", "family": "dipole layers between amorphous silica and largely crystalline hafnia", "design": {"dopant": "Ge", "codopant": "Tc", "share": 75}, "added_cations_1e14_per_cm2": {"Ge": 1.81, "Tc": 5.44}, "method": "Learned potentials made this structure. NEP89 quenched the two films, and PET-MAD relaxed them, and then, with every mass set to 25 u, melted the middle of the stack at 5000 K, held it at 3200 K for 4.5 ps, cooled it to 1400 K in 9 ps and then to 100 K, and relaxed it. r²SCAN at 500 eV (PAW, Γ point, dipole correction) then relaxed it for up to 12 steps, towards 0.12 eV/Å. Atoms tagged 0 stayed where the potentials put them, and those tagged 2 moved as one body. The undoped stacks' and crystalline oxides' values were calculated beforehand in the DFT code, with the same PAW files. A threshold shift is the vacuum step of a blank, which is the same stack with a layer of HfO₂, less this stack's. In trials with Tc alone, no chain of bonds joined the silica to the hafnia in 8 of 11 cells. The shift of such a cell is that of two separate faces with the oxide between them, and not of a bonded gate stack.", "check_against_measurements": "This method missed its check: for six elements, differences between mean shifts were 0.32 V off, where 0.25 was allowed and predicting no change gives 0.44. That supports a large change's direction, and not its size. The other quantities are unchecked. No measured shift was compared for Ge. No measured shift was compared for Tc.", "limits": "There is no silicon channel, gate metal or fixed charge, and the layer was put at the interface by hand. The potentials have no explicit long-range electrostatics. PET-MAD's energies favour large dipoles more than r²SCAN's do, so it probably exaggerates differences between layers. The slab's free faces can set its gap. The melt's height is fixed by an assumed volume for each oxide, which the added thickness mostly repeats.", "note": "This is one small glass. Its step scatters from glass to glass by 0.6 to 1.2 V, depending on the layer, so only the mean of many is a prediction. A state's shares are as the DFT code divides it among the atoms, and another division would give other shares.", "zero_of_the_shifts": "The blank only adds HfO₂ to HfO₂, which should shift nothing, yet its vacuum step lies 0.26 ± 0.05 V from that of the stack with no layer, for an unknown cause. So the zero of these shifts is unsure by about that much, and those from the blank were mostly more negative than the measured ones.", "left_out_of_the_mean_because": "the gap was under 0.2 eV", "r2SCAN": {"vacuum_step_hafnia_less_silica_eV": 0.245, "slab_gap_eV": 0.032, "highest_filled_state_shares": {"O": 0.94, "Si": 0.0, "Hf": 0.05, "Tc": 0.01, "Ge": 0.0}, "lowest_empty_state_shares": {"O": 0.48, "Si": 0.01, "Hf": 0.0, "Tc": 0.51, "Ge": 0.0}, "threshold_shift_V": -1.252, "largest_force_left_eV_per_angstrom": 0.599, "dopants": {"Ge": {"effective_coordination_number": 3.95, "oxygen_bond_angstrom": 1.753, "share_of_its_oxygens_on_Si": 0.5, "share_of_its_oxygens_on_Hf": 0.38}, "Tc": {"effective_coordination_number": 3.88, "oxygen_bond_angstrom": 1.718, "share_of_its_oxygens_on_Si": 0.09, "share_of_its_oxygens_on_Hf": 0.22}}, "Si_O_Si_bridges": 45, "oxygens_on_one_Si": 6, "O_O_bonds": 0}, "structure_from_the_learned_potentials": {"cell_angstrom": [10.5, 10.5, 32.0], "elements": "O Si O Si O O O O O O Si O Si O O O O Si O Si O O O Si O O Si O O O O Si Si Si O O Si O Si O O O O O O O Si Si Si O Si O Si Si O Si O O O O Si O Si Si O O O O O O Si O O Hf O O Hf Hf Hf Hf O Hf O O Hf O Hf Hf Hf Hf O Hf O O O Hf O O Hf Hf O O O O O O O O O O O Hf Hf O O O O O Hf O Hf Hf O Hf Hf O O O Hf O O O O O O O Hf O O O O O O O Tc O Ge O O O O O O Tc O O O O O Ge O O O Tc O O O O O O O O O O Tc Tc Tc", "tags": "011100111010010010100100011001100000111000110001110100000111101111111011211212222112122221111221122112222122121211212221211211122221121111121211111111111111111111111111111111111", "positions_angstrom": [[3.092, 1.121, 7.774], [9.578, 9.012, 11.47], [5.488, 5.98, 9.555], [7.336, 0.815, 11.509], [2.183, 6.984, 5.982], [3.866, 6.94, 8.023], [1.784, 1.966, 10.041], [10.072, 8.405, 10.018], [2.256, 8.305, 11.633], [9.058, 6.115, 8.692], [3.019, 9.472, 10.703], [5.565, 9.463, 7.615], [1.804, 0.98, 8.739], [0.049, 5.926, 10.735], [3.583, 2.873, 5.959], [0.832, 9.074, 6.621], [7.037, 1.703, 10.152], [8.568, 6.41, 7.181], [2.065, 9.958, 9.468], [7.041, 9.083, 8.177], [3.903, 4.361, 8.256], [8.589, 10.29, 11.269], [1.005, 6.893, 8.294], [4.42, 4.039, 6.742], [9.868, 6.897, 6.292], [6.193, 10.195, 11.93], [9.024, 3.041, 12.339], [9.535, 0.22, 5.613], [8.294, 2.97, 8.242], [1.819, 1.298, 12.81], [3.526, 0.437, 11.29], [8.001, 0.454, 6.145], [0.483, 0.132, 6.347], [3.167, 1.306, 6.168], [6.786, 10.088, 5.408], [8.024, 4.979, 6.558], [3.59, 4.801, 11.803], [6.466, 7.033, 11.659], [2.145, 7.231, 12.878], [7.524, 7.674, 7.423], [7.779, 2.079, 5.967], [0.487, 0.898, 7.794], [7.124, 8.816, 9.731], [0.689, 6.551, 13.157], [7.997, 10.326, 7.675], [5.934, 3.531, 6.949], [3.774, 6.914, 6.378], [7.948, 3.046, 9.83], [2.595, 1.772, 11.474], [9.099, 7.593, 12.207], [7.532, 3.424, 6.891], [7.65, 2.085, 12.55], [3.947, 5.738, 9.13], [5.308, 9.598, 6.018], [4.627, 8.132, 5.667], [0.841, 7.464, 6.77], [4.285, 0.281, 5.601], [10.382, 0.349, 17.698], [4.422, 1.894, 15.437], [9.306, 2.915, 10.731], [0.399, 0.738, 13.248], [4.343, 5.45, 5.914], [10.315, 6.869, 9.437], [6.22, 5.564, 10.913], [7.328, 4.461, 10.429], [3.106, 5.909, 12.88], [3.143, 3.248, 11.866], [3.032, 5.493, 10.416], [8.773, 9.235, 16.134], [1.712, 0.873, 5.536], [9.925, 6.134, 12.23], [7.49, 4.454, 16.397], [3.816, 3.053, 24.586], [0.016, 1.325, 19.707], [2.612, 4.77, 22.924], [9.016, 8.299, 26.54], [3.917, 9.968, 22.394], [10.313, 3.048, 26.168], [2.402, 8.3, 25.068], [5.065, 3.048, 26.17], [6.536, 10.048, 24.778], [7.158, 1.301, 21.03], [8.068, 3.218, 21.199], [9.065, 6.547, 24.583], [9.505, 10.05, 22.505], [9.016, 1.301, 26.54], [10.313, 6.548, 26.168], [10.314, 10.047, 26.169], [7.65, 1.298, 25.065], [1.462, 4.737, 21.157], [5.651, 10.39, 21.397], [3.883, 3.086, 22.38], [3.093, 1.28, 22.879], [9.065, 10.047, 24.583], [3.767, 8.301, 26.544], [6.543, 4.592, 21.387], [0.396, 8.135, 19.24], [3.766, 4.805, 26.544], [2.4, 4.801, 25.069], [4.063, 6.546, 22.455], [1.945, 3.551, 16.48], [0.957, 4.798, 26.591], [3.766, 1.302, 26.543], [9.016, 4.8, 26.541], [1.288, 6.55, 24.78], [8.478, 1.413, 15.998], [9.067, 3.049, 24.582], [6.21, 8.298, 26.588], [0.283, 2.979, 20.827], [6.538, 3.048, 24.78], [3.207, 9.841, 15.866], [5.064, 10.048, 26.17], [9.539, 2.99, 22.541], [7.065, 4.615, 19.148], [6.209, 1.298, 26.591], [7.924, 8.166, 22.979], [1.287, 3.049, 24.781], [1.288, 10.05, 24.78], [7.651, 4.798, 25.065], [7.886, 1.272, 22.903], [2.4, 1.3, 25.069], [1.533, 8.423, 20.978], [10.482, 8.194, 22.369], [7.65, 8.299, 25.065], [6.641, 8.458, 21.381], [5.591, 2.717, 21.282], [8.104, 9.9, 21.084], [3.816, 10.05, 24.585], [5.064, 6.548, 26.169], [6.537, 6.548, 24.778], [3.816, 6.551, 24.584], [7.823, 5.069, 22.883], [5.048, 0.507, 17.746], [0.958, 8.299, 26.592], [5.752, 6.496, 21.162], [10.422, 1.274, 22.887], [9.294, 6.507, 22.468], [5.932, 7.309, 16.775], [2.55, 6.577, 21.011], [0.958, 1.298, 26.592], [9.438, 3.514, 18.07], [6.209, 4.797, 26.59], [1.743, 1.899, 18.643], [2.949, 3.475, 20.722], [2.521, 8.038, 16.022], [0.341, 0.287, 14.831], [9.618, 7.043, 19.485], [9.209, 4.687, 12.691], [3.44, 8.292, 17.777], [0.907, 8.102, 16.413], [3.07, 6.449, 16.076], [4.079, 3.448, 18.101], [2.608, 8.344, 22.925], [9.595, 0.188, 16.178], [2.525, 8.157, 14.156], [5.931, 8.452, 19.298], [9.0, 6.324, 17.953], [4.676, 6.006, 18.786], [10.032, 2.109, 13.183], [6.008, 8.649, 11.046], [3.043, 9.578, 20.669], [1.653, 4.817, 18.892], [0.128, 9.84, 12.445], [5.007, 7.518, 18.164], [6.004, 10.13, 15.329], [4.398, 8.659, 10.395], [8.582, 1.349, 19.571], [0.373, 10.275, 20.85], [10.288, 5.881, 20.607], [8.246, 7.184, 20.594], [10.495, 4.8, 22.753], [5.205, 4.747, 11.872], [5.128, 8.294, 22.741], [5.091, 4.739, 22.769], [4.7, 0.373, 16.096], [8.23, 4.673, 17.876], [2.402, 3.447, 18.094]]}, "structure_after_r2SCAN": {"cell_angstrom": [10.5, 10.5, 32.0], "elements": "O Si O Si O O O O O O Si O Si O O O O Si O Si O O O Si O O Si O O O O Si Si Si O O Si O Si O O O O O O O Si Si Si O Si O Si Si O Si O O O O Si O Si Si O O O O O O Si O O Hf O O Hf Hf Hf Hf O Hf O O Hf O Hf Hf Hf Hf O Hf O O O Hf O O Hf Hf O O O O O O O O O O O Hf Hf O O O O O Hf O Hf Hf O Hf Hf O O O Hf O O O O O O O Hf O O O O O O O Tc O Ge O O O O O O Tc O O O O O Ge O O O Tc O O O O O O O O O O Tc Tc Tc", "tags": "011100111010010010100100011001100000111000110001110100000111101111111011211212222112122221111221122112222122121211212221211211122221121111121211111111111111111111111111111111111", "positions_angstrom": [[3.092, 1.121, 7.774], [9.584, 8.996, 11.509], [5.493, 5.967, 9.545], [7.355, 0.811, 11.522], [2.183, 6.984, 5.982], [3.866, 6.94, 8.023], [1.792, 1.985, 10.02], [10.08, 8.394, 10.047], [2.286, 8.348, 11.671], [9.058, 6.115, 8.692], [3.034, 9.493, 10.71], [5.565, 9.463, 7.615], [1.804, 0.98, 8.739], [0.065, 5.918, 10.741], [3.583, 2.873, 5.959], [0.832, 9.074, 6.621], [7.064, 1.695, 10.16], [8.568, 6.41, 7.181], [2.067, 9.967, 9.478], [7.041, 9.083, 8.177], [3.903, 4.361, 8.256], [8.597, 10.274, 11.286], [1.005, 6.893, 8.294], [4.42, 4.039, 6.742], [9.868, 6.897, 6.292], [6.188, 10.203, 11.916], [9.052, 3.029, 12.361], [9.535, 0.22, 5.613], [8.294, 2.97, 8.242], [1.801, 1.303, 12.755], [3.547, 0.464, 11.271], [8.001, 0.454, 6.145], [0.483, 0.132, 6.347], [3.167, 1.306, 6.168], [6.786, 10.088, 5.408], [8.024, 4.979, 6.558], [3.607, 4.809, 11.802], [6.474, 7.039, 11.639], [2.202, 7.257, 12.906], [7.524, 7.674, 7.423], [7.779, 2.079, 5.967], [0.487, 0.898, 7.794], [7.124, 8.822, 9.728], [0.738, 6.588, 13.158], [7.997, 10.326, 7.675], [5.934, 3.531, 6.949], [3.774, 6.914, 6.378], [7.968, 3.042, 9.84], [2.6, 1.79, 11.45], [9.114, 7.568, 12.23], [7.532, 3.424, 6.891], [7.665, 2.094, 12.547], [3.947, 5.738, 9.13], [5.308, 9.598, 6.018], [4.627, 8.132, 5.667], [0.841, 7.464, 6.77], [4.285, 0.281, 5.601], [11.216, 0.481, 17.76], [5.55, 1.729, 15.118], [9.325, 2.906, 10.748], [0.419, 0.725, 13.282], [4.343, 5.45, 5.914], [10.317, 6.863, 9.447], [6.236, 5.565, 10.902], [7.351, 4.464, 10.429], [3.144, 5.922, 12.877], [3.146, 3.26, 11.859], [3.041, 5.503, 10.418], [9.404, 9.237, 16.62], [1.712, 0.873, 5.536], [9.969, 6.131, 12.249], [8.356, 4.49, 16.5], [4.734, 2.999, 24.724], [0.972, 1.292, 19.871], [3.528, 4.724, 23.054], [9.934, 8.246, 26.678], [4.832, 9.916, 22.537], [11.231, 2.995, 26.307], [3.32, 8.247, 25.206], [5.983, 2.995, 26.308], [7.455, 9.995, 24.916], [8.056, 1.252, 21.182], [8.966, 3.179, 21.297], [9.984, 6.494, 24.721], [10.411, 9.984, 22.638], [9.934, 1.248, 26.678], [11.231, 6.494, 26.306], [11.232, 9.994, 26.307], [8.568, 1.245, 25.203], [2.372, 4.688, 21.299], [6.567, 10.333, 21.545], [4.791, 3.034, 22.523], [4.013, 1.225, 23.008], [9.983, 9.994, 24.721], [4.685, 8.248, 26.682], [7.432, 4.559, 21.507], [1.301, 8.069, 19.374], [4.685, 4.752, 26.682], [3.319, 4.748, 25.207], [4.96, 6.496, 22.582], [2.944, 3.515, 16.618], [1.875, 4.745, 26.729], [4.685, 1.248, 26.681], [9.935, 4.747, 26.679], [2.206, 6.497, 24.918], [8.952, 1.406, 16.485], [9.985, 2.995, 24.72], [7.128, 8.244, 26.726], [1.175, 2.938, 20.961], [7.456, 2.995, 24.918], [4.531, 9.551, 15.251], [5.982, 9.994, 26.308], [10.424, 2.956, 22.673], [7.882, 4.567, 19.248], [7.127, 1.245, 26.729], [8.826, 8.114, 23.1], [2.206, 2.995, 24.919], [2.206, 9.997, 24.918], [8.569, 4.745, 25.203], [8.801, 1.24, 23.032], [3.318, 1.246, 25.207], [2.461, 8.372, 21.116], [11.386, 8.13, 22.489], [8.568, 8.246, 25.203], [7.537, 8.394, 21.515], [6.499, 2.67, 21.435], [9.01, 9.846, 21.215], [4.734, 9.996, 24.723], [5.982, 6.494, 26.307], [7.455, 6.495, 24.916], [4.734, 6.498, 24.722], [8.73, 5.015, 22.996], [6.35, 0.1, 17.182], [1.877, 8.246, 26.73], [6.605, 6.453, 21.212], [11.32, 1.228, 22.969], [10.207, 6.448, 22.617], [6.887, 7.702, 16.715], [3.44, 6.518, 21.134], [1.877, 1.244, 26.731], [10.248, 3.472, 18.194], [7.127, 4.744, 26.729], [2.679, 1.854, 18.771], [3.842, 3.408, 20.864], [3.337, 8.197, 15.939], [0.544, 0.304, 14.867], [10.52, 6.988, 19.644], [9.269, 4.673, 12.706], [4.372, 8.576, 17.621], [1.889, 8.575, 16.688], [3.711, 6.57, 16.063], [5.045, 3.406, 18.292], [3.515, 8.3, 23.044], [10.135, 0.225, 16.46], [2.671, 8.124, 14.198], [6.81, 8.584, 19.365], [9.86, 6.282, 18.106], [5.583, 6.244, 18.568], [10.022, 2.077, 13.234], [6.012, 8.656, 11.042], [3.983, 9.512, 20.792], [2.577, 4.761, 19.014], [0.117, 9.821, 12.502], [5.935, 7.804, 18.101], [7.298, 10.168, 14.631], [4.405, 8.668, 10.384], [9.527, 1.278, 19.736], [1.294, 10.219, 20.983], [11.165, 5.788, 20.732], [9.128, 7.122, 20.723], [11.409, 4.75, 22.902], [5.22, 4.743, 11.855], [6.041, 8.227, 22.873], [6.004, 4.709, 22.889], [5.97, 0.169, 15.538], [9.069, 4.655, 18.001], [3.364, 3.405, 18.244]]}, "run_times": ["melt and quench of 2 cells with the learned potential PET-MAD, 64 runs (177 atoms): 2,318 to 9,558 s each on 4 vCPUs (AMD EPYC, Intel Xeon).", "r²SCAN relaxation, 124 runs (177 atoms): 171 to 2,116 s each on 16 vCPUs (AMD EPYC, Intel Xeon).", "HSE06 single point, 3 runs (177 atoms): 938 to 993 s each on 16 vCPUs (AMD EPYC)."]}